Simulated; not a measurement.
{"formula": "SnTe", "space_group": "Fm-3m", "property": "the elastic constants, and the bulk, shear and Young's moduli", "method": {"name": "small strains, starting from the crystal as relaxed in r²SCAN+D3", "program": "our DFT code", "run_in": "r²SCAN+D3", "as_run": ["Our DFT code strained the relaxed crystal, in r²SCAN+D3."], "in_general": "The cell is strained slightly along each independent direction, its atoms are relaxed, and the elastic constants are read from the stresses, in the ground state's own method and magnetic order. The moduli are Hill's means for a dense polycrystal at 0 K. They say how a perfect crystal gives at first, and nothing of when it yields or breaks. Our DFT code, VASP or ABINIT gives the forces and stresses, and our own scripts fit the constants to them. Outside our DFT code they also relax the atoms, and they correct VASP's stress for its cutoff."}, "notes": ["Our DFT code strained the relaxed crystal, in r²SCAN+D3."], "caution": "Some of these results are doubtful; see the notes after them.", "structure": {"cell": {"a": 6.327}, "sites": [["Sn", "4a", 0, 0, 0], ["Te", "4b", 0.5, 0.5, 0.5]], "relaxed_in": "r²SCAN+D3", "starting_structure": "a measured one from the Crystallography Open Database"}, "values": {"bulk_modulus_in_GPa": 46, "shear_modulus_in_GPa": 32, "Young's_modulus_in_GPa": 78}, "notes_on_the_results": {"notes": ["Elastic constants in GPa (atoms relaxed under strains of about 1%): C₁₁ = 136, C₁₂ = 1.2, C₄₄ = 18.4.", "A polycrystal, by Hill's mean: bulk modulus 46.1 GPa, shear modulus 31.9 GPa, Young's modulus 77.8 GPa, Poisson's ratio 0.22. The crystal is so anisotropic that the mean is only a rough guide, since Reuss's and Voigt's bounds put the shear modulus between 25.9 and 37.9 GPa."]}, "run_times": {"this_calculation": ["Our DFT code, r²SCAN+D3 relaxation in a fixed cell for the elastic constants, 2 runs (2 atoms, 9×9×9 k-mesh, 1 step): 6 to 7 s each on 4 vCPUs (Intel Xeon)."]}}